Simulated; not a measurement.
{"formula": "CaGeVO5", "space_group": "C2/c", "property": "dielectric response", "method": {"name": "r²SCAN+U (U = 1 eV on V) finite displacements for the vibrations and the Born charges, by forces and Berry phases, and HSE06 perturbation theory for the electronic permittivity, at 0 K, in its magnetic order", "program": "dft", "known_error": "In our tests of this method on magnetic insulators in which HSE06 gave a value, most of them with a U, the electronic permittivity was typically 5% from the measured one (12 crystals, whose mean errors reached 10%), and the static one typically 7% (15, many measured at room temperature, whose mean errors reached 21%)."}, "notes": ["Perturbation theory here doesn't take r²SCAN with spin, so the electronic permittivity is HSE06's, on the same structure.", "The indices and the reflectance, at normal incidence, hold well below the gap and above the vibrations, and the polarisability is by Clausius and Mossotti's relation. A single permittivity is a mean over directions, and the single index and the reflectance follow from the mean electronic permittivity. The principal indices are listed lowest first, and the birefringence is their spread.", "Tensors have x along a and y in the plane of a and b, and a Born tensor is that of the atom at its site's listed position, with a row for each direction of the field. An element's sites are numbered in the structure's order.", "The listed frequencies are harmonic, at Γ and transverse, with each degenerate set given once, and a negative one is imaginary. Stability away from Γ wasn't calculated.", "The remaining notes are on the crystal's structure and ground state.", "r²SCAN+U can choose the wrong magnetic order, or give one to a crystal that really has none.", "A U can give moments to a compound with one d electron that really has none, as it does the metal SrVO₃, and VO₂, whose ions really pair."], "caution": "Some of these results are doubtful; see the notes after them.", "values": {"static_permittivity": null, "electronic_permittivity": 4.32, "ionic_permittivity": null, "refractive_index": 2.08, "principal_refractive_indices": [1.968, 1.978, 2.274], "birefringence": 0.306, "reflectance_below_the_gap": 0.123, "electronic_polarisability_Å3_per_formula_unit": 11.9, "static_permittivity_tensor": null, "electronic_permittivity_tensor": [[4.02, 0, -0.42], [0, 3.91, 0], [-0.42, 0, 5.02]], "born_charges_e": [{"site": "Ca", "mean": 2.5, "tensor": [[2.59, 0, 0.15], [0, 2.65, 0], [0.17, 0, 2.25]]}, {"site": "Ge", "mean": 3.61, "tensor": [[3.36, 0, 0.8], [0, 4.05, 0], [-0.21, 0, 3.42]]}, {"site": "V", "mean": 6.34, "tensor": [[5.49, -0.28, -2.14], [0.42, 4.43, 0.04], [-1.35, 1.64, 9.08]]}, {"site": "O1", "mean": -3.5, "tensor": [[-2.15, 0, 2.32], [0, -1.66, 0], [2.48, 0, -6.68]]}, {"site": "O2", "mean": -2.18, "tensor": [[-1.73, 0.15, 0.17], [0.09, -2.77, -0.62], [0.2, -0.69, -2.03]]}, {"site": "O3", "mean": -2.3, "tensor": [[-2.92, -0.7, -0.74], [-0.73, -1.96, -0.31], [-0.75, -0.45, -2.01]]}], "infrared_active_frequencies_cm-1": [-244, 123, 161, 173, 206, 222, 229, 271, 295, 304, 319, 336, 339, 367, 391, 422, 436, 455, 473, 558, 702, 725, 750, 819], "permittivity_that_each_adds": null, "other_optical_frequencies_cm-1": [68, 127, 139, 177, 211, 244, 246, 258, 314, 327, 339, 399, 420, 437, 448, 488, 665, 733, 752, 835, 879], "highest_polar_longitudinal_frequency_cm-1": 885}, "structure": {"cell": {"a": 6.646, "b": 8.853, "c": 7.005, "beta": 113.39}, "sites": [["Ca", "4e", 0, 0.3284, 0.25], ["Ge", "4e", 0, 0.6831, 0.25], ["V", "4a", 0, 0, 0], ["O", "4e", 0, 0.0596, 0.25], ["O", "8f", 0.1081, 0.2069, 0.6053], ["O", "8f", 0.1898, 0.4426, 0.9208]], "relaxed_in": "r²SCAN+U (U = 1 eV on V)", "starting_structure": "a calculated one from the Alexandria database"}, "ground_state": {"method": "r²SCAN+U", "program": "dft", "energy_above_hull_meV_per_atom": 13, "magnetic_order": "antiferromagnetic"}, "notes_on_the_results": {"notes": ["The static permittivity is too unsure to count as a result. A vibration at Γ is imaginary, at 244i cm⁻¹, so in r²SCAN+U the crystal would distort, unless zero-point motion or heat holds it. The ions' response holds only at a minimum. Moving the atoms along the vibration at 244i cm⁻¹ would lower the space group to Cc. From the electrons and the real vibrations alone, the static permittivity would be 13.8 along b, and from 14.2 to 20.5 in the plane of a and c, with a mean of 16.2. That leaves out a polar vibration that came out imaginary or at zero, so a real crystal's value may be far higher for a field along that vibration's dipole.", "The lowest optical vibration's kinetic energy is 71% V and 25% O, and the highest one's 94% O.", "By site, the lowest vibration's kinetic energy is 71% V and 15% O1.", "Where the gap without exact exchange is narrow or closed, as it is here, HSE06's electronic permittivity can be far off.", "The structure's symmetry forbids piezoelectricity.", "For comparison, the crystal was relaxed again and calculated wholly in PBEsol, with a U of 2.4 eV on V. Its volume there is 0.4% smaller. Its gap on the k-mesh is then 0.87 eV. That gives a mean electronic permittivity of 5.27 and no firm static one, with the lowest vibration at 204i cm⁻¹. That relaxation, and any run in PBEsol with phonons or Berry phases, count in this record's times, but not in its values."]}, "run_times": {"this_property": ["r²SCAN+U finite-difference Γ-point phonons with their ground state (32 atoms, 60 k-points, spin-polarised): 14 min on 16 vCPUs (AMD EPYC).", "r²SCAN+U single point with Berry-phase polarisation, 25 runs (32 atoms, 180 k-points, spin-polarised): 34 s to 2.9 min each on 16 vCPUs (AMD EPYC), summing to 57 min.", "HSE06 single point (32 atoms, 24 k-points, spin-polarised): 13 min on 16 vCPUs (AMD EPYC).", "HSE06 DFPT permittivity and Born charges with their ground state (32 atoms, 24 k-points, further k-points of its own for the field's response, spin-polarised): 8.8 min on 32 vCPUs (Intel Xeon).", "PBEsol+U single point, 2 runs (32 atoms, 24 k-points, spin-polarised): 19 to 23 s each on 4 vCPUs (AMD EPYC).", "PBEsol+U single point, 2 runs (32 atoms, spin-polarised): 18 s (128 k-points) and 27 s (120 k-points) on 16 vCPUs (AMD EPYC).", "PBEsol+U search for the lowest filling of the orbitals (32 atoms, 8 k-points, spin-polarised, light settings): 3.1 min on 4 vCPUs (AMD EPYC).", "PBEsol+U relaxation (32 atoms, 48 k-points, spin-polarised, 6 steps): 19 s on 16 vCPUs (AMD EPYC).", "PBEsol+U single point with band energies, 2 runs (32 atoms, 120 k-points, spin-polarised): 32 s (bands at 32 k-points) and 68 s (bands at 136 k-points) on 16 vCPUs (AMD EPYC).", "PBEsol+U DFPT Γ-point phonons, permittivity and Born charges with their ground state (32 atoms, 60 k-points, further k-points of its own for the field's response, spin-polarised): 6.6 min on 16 vCPUs (AMD EPYC).", "Together these used 30 vCPU-hours."]}}